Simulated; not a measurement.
{"formula": "Ni2Pt3O8", "space_group": "C2/m", "property": "dielectric response", "method": {"name": "r²SCAN+U (U = 2.4 eV on Ni) finite displacements for the vibrations and the Born charges, by forces and Berry phases, and HSE06 perturbation theory for the electronic permittivity, at 0 K, in its magnetic order", "program": "dft", "known_error": "In our tests of this method on magnetic insulators in which HSE06 gave a value, most of them with a U, the electronic permittivity was typically 5% from the measured one (12 crystals, whose mean errors reached 10%), and the static one typically 7% (15, many measured at room temperature, whose mean errors reached 21%)."}, "notes": ["Perturbation theory here doesn't take r²SCAN with spin, so the electronic permittivity is HSE06's, on the same structure.", "The indices and the reflectance, at normal incidence, hold well below the gap and above the vibrations, and the polarisability is by Clausius and Mossotti's relation. A single permittivity is a mean over directions, and the single index and the reflectance follow from the mean electronic permittivity. The principal indices are listed lowest first, and the birefringence is their spread.", "Tensors have x along a and y in the plane of a and b, and a Born tensor is that of the atom at its site's listed position, with a row for each direction of the field. An element's sites are numbered in the structure's order.", "The listed frequencies are harmonic, at Γ and transverse, with each degenerate set given once. Stability away from Γ wasn't calculated.", "The values leave out spin–orbit coupling.", "The remaining notes are on the crystal's structure and ground state.", "In our tests on oxides of divalent Mn or Ni, the gap in r²SCAN with a U was mostly too narrow, by up to 1.8 eV.", "r²SCAN+U can choose the wrong magnetic order, or give one to a crystal that really has none."], "structure": {"cell": {"a": 9.309, "b": 6.033, "c": 5.273, "beta": 97.77}, "sites": [["Ni", "4i", 0.2978, 0, 0.9421], ["Pt", "2a", 0, 0, 0], ["Pt", "4h", 0, 0.2523, 0.5], ["O", "4i", 0.1078, 0, 0.355], ["O", "4i", 0.3894, 0, 0.6299], ["O", "8j", 0.1238, 0.2312, 0.8494]], "relaxed_in": "r²SCAN+U (U = 2.4 eV on Ni)", "starting_structure": "a calculated one from the Alexandria database"}, "values": {"static_permittivity": 9.02, "electronic_permittivity": 5.99, "ionic_permittivity": 3.02, "refractive_index": 2.45, "principal_refractive_indices": [2.171, 2.564, 2.587], "birefringence": 0.416, "reflectance_below_the_gap": 0.176, "electronic_polarisability_Å3_per_formula_unit": 21.9, "static_permittivity_tensor": [[8.12, 0, 0.22], [0, 9.42, 0], [0.22, 0, 9.51]], "electronic_permittivity_tensor": [[4.73, 0, -0.16], [0, 6.57, 0], [-0.16, 0, 6.68]], "born_charges_e": [{"site": "Ni", "mean": 2.25, "tensor": [[2.8, 0, 0.29], [0, 2.1, 0], [0.2, 0, 1.86]]}, {"site": "Pt1", "mean": 2.77, "tensor": [[1.75, 0, -1.26], [0, 2.51, 0], [-1.08, 0, 4.03]]}, {"site": "Pt2", "mean": 3.07, "tensor": [[1.37, 0, 0.33], [0, 4.16, 0], [0.14, 0, 3.7]]}, {"site": "O1", "mean": -1.77, "tensor": [[-0.79, 0, 0.39], [0, -2.32, 0], [0.23, 0, -2.19]]}, {"site": "O2", "mean": -1.5, "tensor": [[-1.16, 0, 0.48], [0, -2.19, 0], [0.72, 0, -1.14]]}, {"site": "O3", "mean": -1.72, "tensor": [[-1.55, -0.41, -0.43], [-0.51, -1.5, 0.27], [-0.37, 0.44, -2.12]]}], "infrared_active_frequencies_cm-1": [143, 164, 189, 203, 215, 269, 326, 382, 441, 527, 542, 545, 557, 567, 586, 595, 623, 659], "permittivity_that_each_adds": [0.14, 0.11, 0.23, 0.1, 0.48, 0.0, 0.02, 0.0, 0.11, 0.4, 0.12, 0.07, 0.18, 0.37, 0.15, 0.28, 0.15, 0.13], "other_optical_frequencies_cm-1": [149, 169, 194, 199, 232, 262, 320, 330, 404, 505, 516, 547, 555, 579, 590, 609, 617, 677], "highest_polar_longitudinal_frequency_cm-1": 698}, "ground_state": {"method": "r²SCAN+U", "program": "dft", "energy_above_hull_meV_per_atom": 52, "magnetic_order": "antiferromagnetic"}, "notes_on_the_results": {"notes": ["Of the 3.02 that the ions add to the mean permittivity, 0.48 comes from the vibration at 215 cm⁻¹ (kinetic energy 70% Ni and 23% Pt), 0.40 from that at 527 cm⁻¹ (91% O) and 0.37 from that at 567 cm⁻¹ (93% O). The lowest vibration that adds 0.1 or more is at 143 cm⁻¹ (74% Pt, 16% O and 10% Ni), and adds 0.14. The polar vibrations' mean frequency, weighted by what each adds and taken over inverse squares, is 288 cm⁻¹.", "The lowest optical vibration's kinetic energy is 74% Pt, 16% O and 10% Ni, and the highest one's 97% O.", "The structure's symmetry forbids piezoelectricity.", "For comparison, the crystal was relaxed again and calculated wholly in PBEsol, with a U of 6.2 eV on Ni. Its volume there is 0.3% smaller. Its gap on the k-mesh is then 1.16 eV. That gives a mean electronic permittivity of 7.41 and a static one of 10.4, with the lowest vibration at 139 cm⁻¹. That relaxation, and any run in PBEsol with phonons or Berry phases, count in this record's times, but not in its values."]}, "run_times": {"this_property": ["r²SCAN+U finite-difference Γ-point phonons with their ground state (13 atoms, 5×5×5 k-mesh, spin-polarised): 5.0 min on 16 vCPUs (AMD EPYC).", "r²SCAN+U single point with Berry-phase polarisation, 24 runs (13 atoms, 6×6×6 k-mesh, spin-polarised): 13 to 63 s each on 16 vCPUs, summing to 12 min.", "HSE06 single point (13 atoms, 30 k-points, spin-polarised): 42 s on 16 vCPUs (Intel Xeon).", "HSE06 DFPT permittivity and Born charges with their ground state (13 atoms, 30 k-points, further k-points of its own for the field's response, spin-polarised): 5.5 min on 16 vCPUs (Intel Xeon).", "PBEsol+U single point (13 atoms, 64 k-points, spin-polarised): 23 s on 4 vCPUs (Intel Xeon).", "PBEsol+U single point (13 atoms, 288 k-points, spin-polarised): 18 s on 16 vCPUs (Intel Xeon).", "PBEsol+U relaxation (13 atoms, 64 k-points, spin-polarised, 6 steps): 10 s on 16 vCPUs (AMD EPYC).", "PBEsol+U single point with band energies, 3 runs (13 atoms, 288 k-points, spin-polarised): from 17 s (bands at 145 k-points) to 20 s (bands at 44 k-points) on 16 vCPUs, summing to 56 s.", "PBEsol+U DFPT Γ-point phonons, permittivity and Born charges with their ground state (13 atoms, 150 k-points, further k-points of its own for the field's response, spin-polarised): 1.9 min on 16 vCPUs (AMD EPYC).", "Together these used 7.1 vCPU-hours."]}}